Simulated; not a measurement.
{"formula": "K3Na2AuP2", "space_group": "P6_3/mmc", "property": "electric field gradients and quadrupole couplings", "method": {"name": "r²SCAN+rVV10", "program": "dft", "known_error": "These runs use's own PAW data, which differ from the ground state's."}, "notes": ["The gradients are for atoms at rest. Vzz is the tensor's principal value of largest size. A coupling is the size of eQVzz/h, for the isotope's tabulated quadrupole moment Q (Stone, IAEA, INDC(NDS)-0833, 2021). A site's number counts its element's sites in the structure's order.", "Spin–orbit coupling is left out, which can move the gradients at and beside Au. In our tests it moved some heavy elements' by next to nothing, and Bi's in Bi₂Se₃ by over half."], "caution": "The crystal's structure or ground state is in some doubt; see the notes after the results.", "values": {"sites": {"K1": {"Vzz_1e21_V_per_m2": 2.2, "asymmetry": 0.0, "isotope": "39K", "quadrupole_coupling_size_MHz": 3.21, "highest_NQR_line_MHz": 1.6}, "K2": {"Vzz_1e21_V_per_m2": -0.154, "asymmetry": 0.0, "isotope": "39K", "quadrupole_coupling_size_MHz": 0.224, "highest_NQR_line_MHz": 0.112}, "Na": {"Vzz_1e21_V_per_m2": 1.8, "asymmetry": 0.0, "isotope": "23Na", "quadrupole_coupling_size_MHz": 4.53, "highest_NQR_line_MHz": 2.27}, "Au": {"Vzz_1e21_V_per_m2": -67.6, "asymmetry": 0.0, "Vzz_axis": "along c (towards a neighbouring P)", "isotope": "197Au", "quadrupole_coupling_size_MHz": 894, "highest_NQR_line_MHz": 447}, "P": {"Vzz_1e21_V_per_m2": 1.8, "asymmetry": 0.0}}}, "structure": {"cell": {"a": 5.271, "c": 18.795}, "sites": [["K", "2c", "1/3", "2/3", 0.25], ["K", "4f", "1/3", "2/3", 0.0497], ["Na", "4e", 0, 0, 0.1445], ["Au", "2d", "1/3", "2/3", 0.75], ["P", "4f", "1/3", "2/3", 0.6237]], "relaxed_in": "r²SCAN+rVV10", "starting_structure": "a calculated one, made by putting other elements into a structure from the Materials Project or the Crystallography Open Database and relaxing it with the learned potential PET-OMat"}, "ground_state": {"method": "r²SCAN+rVV10", "program": "dft", "energy_above_hull_meV_per_atom": 18, "magnetic_order": "none"}, "notes_on_the_results": {"notes": ["By Löwdin's projections in the DFT code, Au's d orbitals hold 9.71 electrons, and dxy + dx²−y² − (dxz + dyz)/2 − dz² is +0.21, with z along the axis of Vzz. These counts move charge from anions to cations, so they compare only between sites with like neighbours, and to about 0.03 electron. A positive imbalance makes Vzz more positive, but uneven p orbitals, which aren't counted, often outweigh it.", "The gradient at Au is less sure than the known error says. Those of linear gold(I) were 11 to 38% too small, and those of square-planar gold(III) up to 1.9 mm/s off, most of all where the measured one is near zero.", "The remaining notes are on the crystal's structure and ground state.", "At its size, the gap in r²SCAN+rVV10 is typically 20 to 40% too narrow, by our tests, and can be under half the real one."]}, "run_times": {"this_property": ["r²SCAN+rVV10 single point with electric field gradients (16 atoms, 98 k-points): 19 s on 4 vCPUs (Intel Xeon).", "r²SCAN+rVV10 single point (16 atoms, 98 k-points): 68 s on 4 vCPUs (Intel Xeon).", "Together these used 5.8 vCPU-minutes."]}}